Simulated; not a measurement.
{"formula": "La2InSbO7", "space_group": "Imma", "property": "relaxed structure and formation energy", "method": {"name": "r²SCAN", "program": "dft", "known_error": "On oxides and halides in our tests, it missed measured formation enthalpies by 0.07 eV per atom and volumes by 1% on average. Its competing phases and elements may have used any of our builds. Put on one zero, their energies agreed within 0.13 meV per atom in nine of ten, but about one magnetic run in fifty ended in another state."}, "notes": ["A learned potential took the relaxation's first steps, and DFT finished it. No distortion of lower symmetry was looked for, except any that an order of spins or orbitals brings, so the crystal may be unstable against one.", "The values with spin–orbit coupling rest on a further run, with no atom moved. All the others leave it out.", "The hull is built from a list of measured and predicted phases of these elements, in the same method. Most of those were relaxed by a learned potential and then loosely by DFT, which in a few left the potential's cell as it was.", "A label such as La1 counts that element's sites, in the structure's order.", "Our list of phases has no other structure of this formula, so none was compared.", "The gap in r²SCAN is typically 20 to 30% too narrow, by our tests."], "structure": {"cell": {"a": 7.546, "b": 7.673, "c": 10.758}, "sites": [["La", "4a", 0, 0, 0], ["La", "4c", 0.25, 0.25, 0.25], ["In", "4d", 0.25, 0.25, 0.75], ["Sb", "4b", 0, 0, 0.5], ["O", "4e", 0, 0.25, 0.1271], ["O", "4e", 0, 0.25, 0.4366], ["O", "4e", 0, 0.25, 0.8459], ["O", "16j", 0.1932, 0.0311, 0.6232]], "relaxed_in": "r²SCAN", "before_relaxation": {"source": "a guess, made by putting other elements into another crystal's structure, and relaxing or resizing it with learned potentials", "space_group": "Imma", "cell": {"a": 7.53, "b": 7.679, "c": 10.749}, "sites": [["La", "4a", 0, 0, 0], ["La", "4c", 0.25, 0.25, 0.25], ["In", "4d", 0.25, 0.25, 0.75], ["Sb", "4b", 0, 0, 0.5], ["O", "4e", 0, 0.25, 0.1273], ["O", "4e", 0, 0.25, 0.4357], ["O", "4e", 0, 0.25, 0.8449], ["O", "16j", 0.194, 0.0311, 0.6233]]}}, "values": {"formation_energy_eV_per_atom": -2.733, "energy_above_hull_meV_per_atom": 0, "cohesive_energy_eV_per_atom": 5.7, "band_gap_eV": 2.94, "gap_is_direct": true, "least_direct_gap_eV": 2.94, "density_g_per_cm3": 6.68, "volume_Å3_per_atom": 14.16, "magnetic_order": "none", "formation_energy_with_spin_orbit_eV_per_atom": -2.729, "band_gap_with_spin_orbit_eV": 2.94, "least_direct_gap_with_spin_orbit_eV": 2.94, "dimensions_of_bonding": 3, "is_polar": false, "nearest_neighbours_Å": {"Sb–O": 1.98, "In–O": 2.15, "La–O": 2.3}, "neighbours": {"La1": "8 O (2 at 2.36, 2 at 2.54 and 4 at 2.68 Å) [distorted LaO₈ cube]", "La2": "8 O (2 at 2.30, 4 at 2.59 and 2 at 2.75 Å, the nearest two 180° apart)", "In": "6 O (2 at 2.15 and 4 at 2.21 Å) [InO₆ octahedron, angles 81 to 99°]", "Sb": "6 O (4 at 1.98 and 2 at 2.04 Å) [SbO₆ octahedron, angles 84 to 96°]", "O1": "4 La (2 at 2.30 and 2 at 2.36 Å)", "O2": "2 Sb at 2.04 Å (141° apart) and 2 La at 2.75 Å", "O3": "2 In at 2.15 Å (123° apart) and 2 La at 2.54 Å", "O4": "1 Sb at 1.98 Å, 1 In at 2.21 Å (Sb–O–In 130°) and 2 La at 2.59 and 2.68 Å"}, "shortest_distances_of_other_pairs_Å": {"La–La": 3.77, "La–Sb": 3.77, "In–In": 3.77, "La–In": 3.8, "In–Sb": 3.8, "Sb–Sb": 3.84}, "lowest_mixture_of_other_formulas": [{"formula": "La3SbO7", "space_group": "Cmcm", "share_of_atoms": 0.5, "formation_energy_eV_per_atom": -3.158, "structure_is_from": "the Materials Project"}, {"formula": "LaSbO4", "space_group": "P2_1/c", "share_of_atoms": 0.273, "formation_energy_eV_per_atom": -2.58, "structure_is_from": "the Materials Project"}, {"formula": "In2O3", "space_group": "Ia-3", "share_of_atoms": 0.227, "formation_energy_eV_per_atom": -1.851, "structure_is_from": "the Materials Project"}], "energy_above_that_mixture_meV_per_atom": -30}, "notes_on_the_results": {"notes": ["Through its 8 O, La1 shares edges with 6 La, 4 In and 2 Sb. Through its 8 O, La2 shares edges with 6 La, 2 In and 4 Sb. Through its 6 O, In shares edges with 6 La, and corners with 2 In (In–O–In 123°) and 4 Sb. Through its 6 O, Sb shares edges with 6 La, and corners with 4 In and 2 Sb (Sb–O–Sb 141°).", "The formation energy is relative to double hcp La, tetragonal In, rhombohedral Sb and O₂ molecules.", "The relaxed crystal is itself among the listed phases, one built by analogy with a form of Gd₂InSbO₇.", "No moments survive from a start with parallel spins.", "The band gap is direct, at Γ."]}, "run_times": {"relaxation_and_ground_state": ["The learned potential PET-MAD, first guess at the structure, which DFT may not use (22 atoms): 15 s on 4 vCPUs (AMD EPYC).", "r²SCAN single point, 3 runs (22 atoms): from 12 s (3×3×3 k-mesh) to 20 s (3×3×3 k-mesh, spin-polarised) on 4 vCPUs (AMD EPYC), summing to 51 s.", "r²SCAN relaxation (22 atoms, 3×3×3 k-mesh, 5 steps): 17 s on 4 vCPUs (AMD EPYC).", "r²SCAN single point with band energies (22 atoms, 3×3×3 k-mesh, bands at 54 k-points): 13 s on 16 vCPUs (AMD EPYC).", "r²SCAN single point with band energies (22 atoms, 3×3×3 k-mesh, bands at 4 k-points): 14 s on 4 vCPUs (AMD EPYC).", "r²SCAN+SOC single point with band energies (22 atoms, 3×3×3 k-mesh, bands at 10 k-points): 23 s on 16 vCPUs (AMD EPYC).", "Together these used 16 vCPU-minutes."]}}